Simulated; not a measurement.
{"formula": "Ba6AgGa2", "space_group": "Immm", "property": "magnetic ground state among collinear orders", "method": {"name": "r²SCAN", "program": "dft", "known_error": "On metals with no moment on V to Ni or in an f shell in our tests, it told rightly whether a magnet has a net moment or is an antiferromagnet in 4 of 7, gave moments to 7 of 18 that have no magnetic order, and made weak magnets' moments several times too large. Its competing phases and elements may have used any of our builds. Put on one zero, their energies agreed within 0.13 meV per atom in nine of ten, but about one magnetic run in fifty ended in another state."}, "notes": ["The moments are spins alone, and a site's is that within a sphere whose radius is about 0.4 of its atom's shortest bond.", "A label such as Ba1 counts that element's sites, in the structure's order.", "The polarisation is averaged over about 0.1 eV.", "r²SCAN can give a metal moments that are too large, or that the real one lacks, and can choose the wrong order."], "caution": "Some of these results are doubtful; see the notes after them.", "values": {"magnetic_order": "ferromagnetic", "kind_of_order_is_decided_in_this_method": true, "net_moment_μB_per_formula_unit": 1.32, "magnetisation_T": 0.039, "site_moments_μB": {"Ba1": 0.07, "Ba2": 0.04, "Ba3": 0.05, "Ag1": 0.06, "Ag2": -0.09, "Ga2": -0.06}, "spin_polarisation_at_fermi_level_percent": 2, "list_of_orders": [{"order": "parallel spins", "energy_meV_per_magnetic_atom": 0}, {"order": "no moments", "energy_meV_per_magnetic_atom": 98}]}, "structure": {"cell": {"a": 10.946, "b": 11.61, "c": 12.384}, "sites": [["Ba", "8l", 0, 0.214, 0.2033], ["Ba", "8m", 0.2787, 0, 0.3312], ["Ba", "8n", 0.3031, 0.1762, 0], ["Ag", "2a", 0, 0, 0], ["Ag", "2c", 0.5, 0.5, 0], ["Ga", "4g", 0, 0.3908, 0], ["Ga", "4j", 0.5, 0, 0.131]], "relaxed_in": "r²SCAN", "starting_structure": "a calculated one from the Alexandria database"}, "ground_state": {"method": "r²SCAN", "program": "dft", "energy_above_hull_meV_per_atom": 57}, "notes_on_the_results": {"notes": ["By their coarse meshes of k-points, the list's energies can be several meV off.", "Started from a learned potential's guess instead, DFT relaxes the crystal into another form, with space group Immm and 43.92 Å³ per atom, which is 4 meV per atom lower. That form is ferromagnetic, with moments of up to 0.12 μB within atomic spheres.", "This is the lowest state found from six collinear starts. The list's distances and energies, per Ag, are from rougher runs with fewer k-points, on the structure relaxed from parallel spins. With the two compared states relaxed and with the full k-points, the best other state lies 35 meV per Ag higher. Most of the moment lies outside the spheres of the atoms that count as magnetic, so these energies aren't couplings between those atoms' spins."]}}